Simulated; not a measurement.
{"formula": "NaLi2TiF8", "space_group": "P2/m", "property": "magnetic ground state among collinear orders", "method": {"name": "r²SCAN", "program": "dft", "known_error": "On insulators without a U in our tests, it told rightly whether a magnet has a net moment or is an antiferromagnet in 124 of 135, missed measured ordered moments by 0.4 μB on average, and gave an order to 9 of 22 that really have none. Its competing phases and elements may have used any of our builds. Put on one zero, their energies agreed within 0.13 meV per atom in nine of ten, but about one magnetic run in fifty ended in another state."}, "notes": ["The moments are spins alone, and a site's is that within a sphere whose radius is about 0.4 of its atom's shortest bond.", "A label such as F1 counts that element's sites, in the structure's order.", "Where the moments lie on non-metals, the gap in r²SCAN can be far narrower than a hybrid functional's."], "caution": "Some of these results are doubtful; see the notes after them.", "values": {"magnetic_order": "ferromagnetic", "kind_of_order_is_decided_in_this_method": false, "net_moment_μB_per_formula_unit": 1.0, "magnetisation_T": 0.084, "site_moments_μB": {"F1": 0.48}, "list_of_orders": [{"order": "spins opposed in none of the F1–F1 pairs at 3.32 Å, all at 3.77 Å and all at 6.50 Å", "energy_meV_per_magnetic_atom": -0.1}, {"order": "spins opposed in none of the F1–F1 pairs at 3.32 Å, all at 3.77 Å and none at 6.50 Å", "energy_meV_per_magnetic_atom": -0.1}, {"order": "spins opposed in none of the F1–F1 pairs at 3.32 Å, none at 3.77 Å and all at 6.50 Å", "energy_meV_per_magnetic_atom": 0.0}, {"order": "parallel spins", "energy_meV_per_magnetic_atom": 0}]}, "structure": {"cell": {"a": 4.591, "b": 6.499, "c": 4.663, "beta": 90.1}, "sites": [["Na", "1a", 0, 0, 0], ["Li", "2l", 0.5, 0.2731, 0.5], ["Ti", "1b", 0, 0.5, 0], ["F", "2m", 0.3362, 0, 0.3698], ["F", "2n", 0.278, 0.5, 0.2958], ["F", "4o", 0.2057, 0.2908, 0.8133]], "relaxed_in": "r²SCAN", "starting_structure": "a calculated one from the Alexandria database"}, "ground_state": {"method": "r²SCAN", "program": "dft", "energy_above_hull_meV_per_atom": 42}, "notes_on_the_results": {"notes": ["By their coarse meshes of k-points, the list's energies can be several meV off.", "The lowest orders that were compared lie within 1 meV per magnetic atom of each other, so in this method the crystal would order only below about 10 K, if at all, unless other pairs of spins couple more strongly.", "The magnetic order is undecided, since the lowest states are too close to rank with confidence. One of them has opposed spins and no net moment, and the values are for another.", "No state is clearly lower than this one, of those found from 17 collinear starts. The list's distances and energies, per magnetic atom, are from rougher runs with fewer k-points, on the structure relaxed from parallel spins. With the full k-points, and relaxed only where that promised a gain, the best other state lies 0.1 meV per magnetic atom lower. That is so slight that parallel spins are shown by convention. The gap depends on the order: in r²SCAN and on the same k-points, another state, with opposed spins and no net moment, has a gap that is 0.08 eV wider. The list leaves out further states, from +0.1 up. The atoms that count as magnetic here are 1/4 of the F."]}}